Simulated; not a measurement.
{"formula": "Mg3Ni8In", "space_group": "R3m", "property": "plasma frequency and Fermi velocity", "method": {"name": "r²SCAN", "program": "The DFT code and BoltzTraP2 26.3.1", "known_error": "In our tests on 28 metals, its plasma frequencies missed the measured ones by 13% in the median and were mostly too high, most of all in the magnets Fe and FeSn, at 1.7 and 2.6 times the measured."}, "notes": ["BoltzTraP2 interpolated the bands from 1030 irreducible k-points. The sums over the Fermi surface are at 300 K, without spin–orbit coupling. The plasma frequency is Drude's, unscreened. All electrons are taken to have one mean free path λ, which isn't calculated. Correlations that make electrons heavier are left out.", "These are the figures of the magnetic order that is given, and can change much with that order."], "caution": "The crystal's structure or ground state is in some doubt; see the notes after the results.", "structure": {"cell": {"a": 4.791, "c": 23.51}, "sites": [["Mg", "3a", 0, 0, 0], ["Mg", "3a", 0, 0, 0.1243], ["Mg", "3a", 0, 0, 0.4977], ["Ni", "3a", 0, 0, 0.3114], ["Ni", "3a", 0, 0, 0.8112], ["Ni", "9b", 0.1663, 0.8337, 0.8943], ["Ni", "9b", 0.1669, 0.8331, 0.3949], ["In", "3a", 0, 0, 0.6232]], "relaxed_in": "r²SCAN", "starting_structure": "a calculated one from the Alexandria database"}, "values": {"plasma_frequency_eV": 3.96, "rms_fermi_velocity_1e5_m_per_s": 3.01, "resistivity_times_mean_free_path_1e-16_ohm_m2": 10.6, "lowest_plasma_frequency_eV": 3.83, "highest_plasma_frequency_eV": 4.03, "resistivity_times_mean_free_path_along_best_axis_1e-16_ohm_m2": 10.4, "resistivity_times_mean_free_path_along_worst_axis_1e-16_ohm_m2": 11.0, "spin_polarisation_of_current_percent": 20}, "ground_state": {"method": "r²SCAN", "program": "dft", "energy_above_hull_meV_per_atom": 20, "magnetic_order": "ferromagnetic", "kind_of_order_is_decided_in_this_method": false}, "notes_on_the_results": {"notes": ["The plasma frequency is 4.03 eV in the ab plane and 3.83 along c, with a root mean square of 3.96.", "The resistivity times λ is 10.4 × 10⁻¹⁶ Ω m² in the ab plane and 11.0 along c, with a harmonic mean of 10.6.", "The mean plasma frequency is 3.07 eV for the majority spin and 2.50 eV for the minority spin, which add in squares. In these sums the two spins have 0.26 and 0.59 states per eV and atom, with root-mean-square velocities of 4.22 and 2.29 × 10⁵ m/s. With one relaxation time, the current's spin polarisation is 20%, in favour of the majority spin.", "The remaining notes are on the crystal's structure and ground state.", "The magnetic order is undecided, since the lowest states are too close to rank with confidence. DFT often gives a metal weak moments that the real one lacks, so this one's may not be real."]}, "run_times": {"this_property": ["r²SCAN single point with band energies, 9 runs (12 atoms, 784 k-points, spin-polarised): from 36 s (bands at 58 k-points) to 95 s (bands at 320 k-points) on 16 vCPUs (AMD EPYC), summing to 10 min.", "BoltzTraP2, band interpolation and Boltzmann transport, 4 runs (12 atoms, 20 bands): from 10 s (144 irreducible k-points) to 19 s (1,030 irreducible k-points) on 4 vCPUs (AMD EPYC), summing to 54 s.", "Together these used 2.8 vCPU-hours."]}}